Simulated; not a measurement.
{"formula": "CrNi5Ir2", "space_group": "Pbam", "property": "Bader charges", "method": {"name": "r²SCAN, with Bader's analysis of the density", "program": "our DFT code", "known_error": "In our tests on over 100 crystals, our DFT code's and VASP's mean charges of an element differed by 0.01 e in the median, and by about 0.3 e at most, in perchlorates, where our DFT code's match a calculation with all the electrons."}, "notes": ["Sites are numbered by element in the order of the structure's list, and are given only where an element's atoms differ by 0.05 e or more.", "A Bader charge is not an oxidation state: in a salt it's usually smaller, and in an alloy it also counts how the atoms share the space.", "Our own script averages the atoms' charges, and gives any maximum of the density on a bond between two like atoms of a non-metal or metalloid to those atoms.", "Electrons between the atoms, as in an electride, count as an atom's unless the density has a maximum there.", "The values leave out spin–orbit coupling.", "The remaining notes are on the crystal's structure and ground state.", "r²SCAN puts the magnetic metals Cr, Fe and Co too low in energy beside many of their compounds, so one that has been made can seem unstable, most of all where that element is among its competing phases.", "r²SCAN can give a metal moments that are too large, or that the real one lacks, and can choose the wrong order."], "caution": "The crystal's structure or ground state is in some doubt; see the notes after the results.", "values": {"mean_charges_e": {"Cr": 0.89, "Ni": 0.08, "Ir": -0.65}, "charges_of_unlike_sites_e": {"Ni1": 0.06, "Ni2": 0.15, "Ni3": 0.03}, "mean_basin_volumes_Å3": {"Cr": 9.6, "Ni": 10.7, "Ir": 16.2}}, "structure": {"cell": {"a": 5.112, "b": 14.347, "c": 2.605}, "sites": [["Cr", "2a", 0, 0, 0], ["Ni", "2c", 0, 0.5, 0], ["Ni", "4g", 0.0003, 0.2472, 0], ["Ni", "4h", 0.2442, 0.373, 0.5], ["Ir", "4h", 0.2513, 0.1261, 0.5]], "relaxed_in": "r²SCAN", "starting_structure": "a calculated one from the Alexandria database"}, "ground_state": {"method": "r²SCAN", "program": "our DFT code", "energy_above_hull_meV_per_atom": 100, "magnetic_order": "ferrimagnetic", "kind_of_order_is_decided_in_this_method": false}, "notes_on_the_results": {"notes": ["The remaining notes are on the crystal's structure and ground state.", "The magnetic order is undecided, since the runs disagree on how the lowest states rank."]}, "run_times": {"this_property": ["Our DFT code, r²SCAN single point with Bader charges (32 atoms, 240 k-points, spin-polarised): 6.0 min on 16 vCPUs (Intel Xeon)."]}}